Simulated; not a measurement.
{"material": "amorphous SiO₂/largely crystalline HfO₂ with an oxide layer of 75% Dy and 25% Al", "family": "dipole layers between amorphous silica and largely crystalline hafnia", "design": {"dopant": "Dy", "codopant": "Al", "share": 25}, "added_cations_1e14_per_cm2": {"Al": 1.81, "Dy": 5.44}, "method": "Learned potentials made this structure. NEP89 quenched the two films, and PET-MAD relaxed them, and then, with every mass set to 25 u, melted the middle of the stack at 5000 K, held it at 3200 K for 4.5 ps, cooled it to 1400 K in 9 ps and then to 100 K, and relaxed it. r²SCAN in our DFT code at 500 eV (PAW, Γ point, dipole correction) then relaxed it for up to 12 steps, towards 0.12 eV/Å. Atoms tagged 0 stayed where the potentials put them, and those tagged 2 moved as one body. The undoped stacks' and crystalline oxides' values were calculated beforehand in our DFT code, with the same PAW files. A threshold shift is the vacuum step of a blank, which is the same stack with a layer of HfO₂, less this stack's. The learned potential is poor for open 4f shells, so it melted Y in place of Dy, and only the DFT relaxation tells the two apart. There Dy is trivalent, with its 4f electrons held in the core, so their levels are left out of the gap.", "check_against_measurements": "This method missed its check: for six elements, differences between mean shifts were 0.32 V off, where 0.25 was allowed and predicting no change gives 0.44. That supports a large change's direction, and not its size. The other quantities are unchecked. Measured with Al alone, in other stacks: +40 mV for each 10¹⁴/cm² (Suarez-Segovia et al., IEEE Electron Device Letters), and +0.12 V for 0.56 nm of its oxide (Zheng et al., IEEE Transactions on Electron Devices, 2022). Measured with Dy alone, in other stacks: about −0.25 V from a 1 nm cap, of which an unknown share reached the interface (Van Elshocht et al., Journal of Vacuum Science and Technology B 27, 209, 2009).", "limits": "There is no silicon channel, gate metal or fixed charge, and the layer was put at the interface by hand. The potentials have no explicit long-range electrostatics. PET-MAD's energies favour large dipoles more than r²SCAN's do, so it probably exaggerates differences between layers. The slab's free faces can set its gap. The melt's height is fixed by an assumed volume for each oxide, which the added thickness mostly repeats.", "note": "This is one small glass. Its step scatters from glass to glass by 0.6 to 1.2 V, depending on the layer, so only the mean of many is a prediction. A state's shares are as our DFT code divides it among the atoms, and another division would give other shares.", "caution": "Some of these results are doubtful; see the notes after them.", "zero_of_the_shifts": "The blank only adds HfO₂ to HfO₂, which should shift nothing, yet its vacuum step lies 0.26 ± 0.05 V from that of the stack with no layer, for an unknown cause. So the zero of these shifts is unsure by about that much, and those from the blank were mostly more negative than the measured ones.", "threshold_shift_of_all_cells_V": {"mean": -0.287, "standard_error": 0.082, "cells": 128, "mean_from_the_stack_with_no_layer": -0.023}, "r2SCAN": {"vacuum_step_hafnia_less_silica_eV": -1.385, "slab_gap_eV": 3.984, "highest_filled_state_shares": {"O": 0.96, "Si": 0.02, "Hf": 0.0, "Dy": 0.02, "Al": 0.0}, "lowest_empty_state_shares": {"O": 0.39, "Si": 0.0, "Hf": 0.61, "Dy": 0.0, "Al": 0.0}, "threshold_shift_V": 0.019, "largest_force_left_eV_per_angstrom": 0.11, "dopants": {"Al": {"effective_coordination_number": 3.93, "oxygen_bond_angstrom": 1.76, "share_of_its_oxygens_on_Si": 0.75, "share_of_its_oxygens_on_Hf": 0.12}, "Dy": {"effective_coordination_number": 4.81, "oxygen_bond_angstrom": 2.25, "share_of_its_oxygens_on_Si": 0.39, "share_of_its_oxygens_on_Hf": 0.57}}, "Si_O_Si_bridges": 43, "oxygens_on_one_Si": 10, "O_O_bonds": 0}, "structure_from_the_learned_potentials": {"cell_angstrom": [10.5, 10.5, 29.0], "elements": "O O O O O Si Si O Si Si Si Si O O O O O O Si O O O Si O Si Si O Si Si O O O O O O Si O O O O Si O O O O Si Si Si O O O Si Si Si O O O O O O O Si O O O Si O O Si Si O O Hf O O O Hf Hf O O O O Hf O O Hf O O Hf O Hf O O O Hf O O O O O Hf Hf O O O O O O O Hf O O O O O O O Hf Hf Hf Hf O O O O O Hf O O Hf Hf O O Hf Hf O O Hf Hf O Hf Hf O O O O Dy O O O O O Dy Dy O O Dy Dy O Al Al Dy O O", "tags": "00011101110100101100001110110011101000110001010010101100001001111000111112211211212111211122221112222112222221121112112221112222221211211211122111111111111111111111", "positions_angstrom": [[0.65, 7.372, 8.635], [7.923, 1.244, 8.864], [8.606, 9.774, 5.851], [2.339, 2.999, 13.213], [2.394, 0.753, 11.29], [8.092, 6.818, 9.927], [7.054, 9.508, 6.293], [7.017, 7.024, 11.101], [8.198, 2.797, 9.252], [5.708, 6.354, 11.722], [3.577, 5.791, 7.226], [4.428, 8.603, 13.201], [9.646, 9.429, 8.158], [1.666, 3.479, 5.299], [9.02, 8.115, 10.153], [0.365, 2.667, 7.397], [0.598, 4.46, 11.735], [2.106, 6.769, 10.998], [6.63, 6.561, 7.029], [2.725, 1.775, 6.92], [2.504, 6.864, 6.627], [7.392, 6.573, 8.473], [4.132, 0.293, 15.216], [10.269, 0.85, 11.067], [7.091, 3.628, 12.118], [6.426, 0.661, 8.601], [5.663, 0.462, 9.988], [9.682, 4.316, 11.035], [10.016, 9.482, 6.59], [9.395, 3.806, 5.526], [9.626, 3.146, 9.933], [9.087, 5.592, 10.265], [4.861, 9.609, 12.049], [0.58, 0.2, 6.407], [7.182, 0.38, 12.249], [1.262, 1.297, 7.41], [8.175, 3.65, 7.839], [7.003, 2.709, 5.6], [7.122, 3.136, 10.523], [4.615, 6.38, 10.527], [0.353, 3.848, 6.25], [1.536, 0.612, 8.839], [5.041, 6.431, 7.317], [4.871, 1.729, 12.19], [3.737, 4.37, 6.48], [1.848, 7.093, 12.583], [5.783, 1.675, 5.909], [3.136, 2.977, 5.915], [8.699, 4.034, 12.32], [4.432, 2.27, 5.182], [4.799, 9.302, 14.686], [7.929, 3.869, 6.252], [3.15, 5.757, 10.235], [1.135, 0.349, 10.416], [6.676, 9.743, 7.866], [6.801, 7.912, 6.124], [5.627, 1.62, 7.543], [6.175, 0.134, 5.467], [5.254, 7.205, 13.043], [0.434, 5.36, 6.867], [0.163, 8.031, 6.174], [10.341, 8.567, 9.346], [0.888, 9.213, 10.374], [6.038, 4.852, 12.179], [2.852, 8.233, 13.174], [0.928, 6.899, 7.08], [2.892, 5.455, 8.657], [7.207, 5.324, 6.142], [5.712, 0.465, 11.619], [2.082, 4.304, 12.343], [3.063, 4.348, 11.05], [0.345, 7.409, 13.019], [10.275, 2.212, 18.417], [1.543, 0.091, 21.805], [10.287, 8.196, 23.815], [6.794, 6.596, 20.174], [6.808, 7.998, 18.377], [3.29, 1.508, 22.289], [0.798, 8.672, 19.138], [10.232, 0.911, 20.127], [6.792, 0.138, 23.76], [10.27, 6.136, 19.975], [10.288, 6.756, 22.292], [1.425, 0.972, 18.059], [10.279, 2.703, 16.523], [8.335, 5.244, 19.7], [5.039, 7.871, 22.002], [3.241, 6.479, 20.207], [1.794, 10.228, 19.694], [5.079, 1.834, 18.227], [5.04, 9.344, 23.39], [8.55, 5.342, 21.806], [3.289, 0.139, 23.762], [8.536, 7.868, 22.004], [3.099, 2.385, 18.23], [3.548, 9.366, 19.474], [8.829, 3.446, 19.073], [6.786, 8.197, 23.818], [5.039, 2.622, 21.998], [6.791, 5.387, 23.761], [5.04, 4.094, 23.389], [1.722, 5.26, 19.582], [6.059, 9.808, 17.713], [10.292, 5.388, 23.765], [3.29, 5.389, 23.763], [3.29, 8.198, 23.816], [8.55, 0.091, 21.806], [1.542, 5.341, 21.806], [10.292, 0.136, 23.763], [9.549, 7.078, 14.577], [1.366, 5.981, 17.755], [8.54, 2.62, 22.003], [3.576, 4.264, 18.897], [8.482, 1.058, 18.039], [6.487, 4.23, 19.178], [1.539, 7.869, 22.005], [8.37, 6.26, 17.999], [10.257, 7.395, 18.086], [3.288, 6.759, 22.291], [6.787, 6.758, 22.292], [1.54, 9.344, 23.391], [5.336, 6.577, 17.973], [6.877, 1.349, 20.106], [2.482, 3.061, 16.419], [5.044, 0.095, 21.805], [10.291, 2.947, 23.813], [8.54, 9.343, 23.391], [6.788, 2.948, 23.814], [1.542, 2.619, 22.002], [1.542, 4.093, 23.39], [8.385, 10.387, 19.728], [3.292, 2.947, 23.815], [7.011, 7.796, 16.319], [4.961, 5.549, 19.613], [6.789, 1.51, 22.29], [1.261, 3.361, 19.18], [7.185, 3.234, 16.327], [8.543, 4.093, 23.39], [5.112, 0.04, 19.502], [6.653, 9.268, 20.061], [6.996, 2.504, 18.278], [10.291, 1.506, 22.289], [5.041, 5.344, 21.804], [3.275, 1.357, 20.097], [10.016, 1.432, 14.193], [8.599, 8.895, 14.216], [6.997, 9.693, 15.558], [6.965, 2.934, 13.595], [3.027, 0.659, 14.076], [0.206, 5.144, 14.919], [3.284, 0.391, 16.547], [8.137, 5.658, 14.765], [2.118, 5.048, 15.768], [1.322, 1.368, 15.57], [4.941, 4.371, 15.343], [2.362, 5.644, 13.3], [9.221, 0.04, 12.721], [6.515, 5.635, 16.191], [10.389, 7.79, 16.181], [3.18, 1.564, 12.552], [5.892, 2.937, 15.028], [9.148, 3.543, 14.784], [8.732, 8.771, 18.574], [5.503, 1.192, 15.226]]}, "structure_after_r2SCAN": {"cell_angstrom": [10.5, 10.5, 29.0], "elements": "O O O O O Si Si O Si Si Si Si O O O O O O Si O O O Si O Si Si O Si Si O O O O O O Si O O O O Si O O O O Si Si Si O O O Si Si Si O O O O O O O Si O O O Si O O Si Si O O Hf O O O Hf Hf O O O O Hf O O Hf O O Hf O Hf O O O Hf O O O O O Hf Hf O O O O O O O Hf O O O O O O O Hf Hf Hf Hf O O O O O Hf O O Hf Hf O O Hf Hf O O Hf Hf O Hf Hf O O O O Dy O O O O O Dy Dy O O Dy Dy O Al Al Dy O O", "tags": "00011101110100101100001110110011101000110001010010101100001001111000111112211211212111211122221112222112222221121112112221112222221211211211122111111111111111111111", "positions_angstrom": [[0.65, 7.372, 8.635], [7.923, 1.244, 8.864], [8.606, 9.774, 5.851], [2.321, 2.96, 13.186], [2.198, 0.844, 11.312], [8.122, 6.801, 9.908], [7.054, 9.508, 6.293], [7.083, 6.935, 11.126], [8.217, 2.783, 9.207], [5.728, 6.261, 11.644], [3.577, 5.791, 7.226], [4.277, 8.458, 13.061], [9.646, 9.429, 8.158], [1.666, 3.479, 5.299], [9.01, 8.131, 10.163], [0.365, 2.667, 7.397], [0.672, 4.389, 11.554], [2.197, 6.72, 10.923], [6.63, 6.561, 7.029], [2.725, 1.775, 6.92], [2.504, 6.864, 6.627], [7.392, 6.573, 8.473], [4.059, 0.035, 15.118], [10.062, 0.747, 10.881], [7.129, 3.59, 11.985], [6.426, 0.661, 8.601], [5.653, 0.447, 9.983], [9.73, 4.298, 10.918], [10.016, 9.482, 6.59], [9.395, 3.806, 5.526], [9.657, 3.115, 9.847], [9.168, 5.603, 10.17], [4.639, 9.46, 11.874], [0.58, 0.2, 6.407], [7.015, 0.011, 12.295], [1.262, 1.297, 7.41], [8.175, 3.65, 7.839], [7.003, 2.709, 5.6], [7.109, 3.15, 10.403], [4.721, 6.277, 10.386], [0.353, 3.848, 6.25], [1.536, 0.612, 8.839], [5.041, 6.431, 7.317], [4.803, 1.551, 12.239], [3.737, 4.37, 6.48], [1.785, 6.97, 12.476], [5.783, 1.675, 5.909], [3.136, 2.977, 5.915], [8.727, 4.006, 12.18], [4.432, 2.27, 5.182], [4.695, 9.079, 14.534], [7.929, 3.869, 6.252], [3.229, 5.692, 10.203], [1.02, 0.358, 10.378], [6.676, 9.743, 7.866], [6.801, 7.912, 6.124], [5.627, 1.62, 7.543], [6.175, 0.134, 5.467], [5.126, 7.08, 12.91], [0.434, 5.36, 6.867], [0.163, 8.031, 6.174], [10.344, 8.566, 9.34], [0.883, 9.199, 10.387], [6.051, 4.773, 12.141], [2.693, 8.145, 13.122], [0.928, 6.899, 7.08], [2.892, 5.455, 8.657], [7.207, 5.324, 6.142], [5.597, 0.284, 11.602], [2.108, 4.222, 12.248], [3.162, 4.284, 11.021], [0.238, 7.188, 12.758], [10.034, 1.671, 18.078], [1.286, -0.529, 21.386], [10.03, 7.576, 23.396], [6.544, 6.041, 19.765], [6.55, 7.486, 17.999], [3.033, 0.888, 21.869], [0.525, 8.084, 18.799], [9.969, 0.334, 19.73], [6.535, -0.482, 23.341], [10.019, 5.553, 19.578], [10.031, 6.136, 21.872], [1.108, 0.356, 17.634], [10.095, 2.24, 16.217], [8.075, 4.692, 19.29], [4.782, 7.251, 21.582], [2.989, 5.895, 19.797], [1.548, 9.633, 19.279], [4.87, 1.392, 17.945], [4.783, 8.724, 22.971], [8.294, 4.722, 21.387], [3.033, -0.482, 23.342], [8.28, 7.248, 21.585], [2.874, 1.816, 17.844], [3.305, 8.798, 19.034], [8.576, 2.875, 18.735], [6.529, 7.577, 23.399], [4.782, 2.002, 21.579], [6.534, 4.767, 23.341], [4.783, 3.474, 22.97], [1.48, 4.677, 19.174], [5.857, 9.353, 17.367], [10.036, 4.767, 23.346], [3.033, 4.769, 23.344], [3.034, 7.578, 23.397], [8.294, -0.529, 21.387], [1.285, 4.721, 21.387], [10.035, -0.484, 23.344], [9.442, 6.663, 14.269], [1.108, 5.419, 17.369], [8.283, 1.999, 21.584], [3.329, 3.746, 18.413], [8.249, 0.508, 17.586], [6.245, 3.689, 18.799], [1.282, 7.249, 21.586], [8.124, 5.714, 17.587], [10.011, 6.822, 17.716], [3.031, 6.138, 21.871], [6.53, 6.138, 21.872], [1.283, 8.724, 22.972], [5.099, 6.058, 17.57], [6.655, 0.787, 19.698], [2.225, 2.507, 16.066], [4.788, -0.525, 21.386], [10.035, 2.327, 23.394], [8.283, 8.722, 22.971], [6.531, 2.328, 23.395], [1.286, 1.999, 21.582], [1.285, 3.473, 22.971], [8.126, 9.838, 19.305], [3.035, 2.327, 23.396], [6.766, 7.381, 15.949], [4.713, 4.996, 19.183], [6.532, 0.889, 21.871], [1.056, 2.76, 18.823], [7.049, 2.886, 15.999], [8.286, 3.473, 22.971], [4.851, -0.492, 19.098], [6.394, 8.714, 19.676], [6.773, 1.986, 17.869], [10.034, 0.886, 21.87], [4.784, 4.724, 21.385], [3.008, 0.762, 19.688], [9.851, 0.94, 13.916], [8.484, 8.469, 13.955], [6.952, 9.33, 15.3], [6.99, 2.693, 13.321], [2.94, 0.468, 14.009], [0.12, 4.741, 14.575], [3.234, 0.024, 16.467], [8.036, 5.269, 14.502], [2.056, 4.522, 15.44], [1.043, 0.789, 15.336], [4.761, 3.943, 14.969], [2.335, 5.558, 13.208], [9.098, -0.425, 12.423], [6.357, 5.201, 15.832], [10.248, 7.383, 15.869], [3.103, 1.485, 12.574], [5.8, 2.576, 14.66], [9.059, 3.163, 14.531], [8.48, 8.216, 18.173], [5.444, 0.889, 15.071]]}, "notes_on_the_results": {"known_limit": "Where our DFT code holds a lanthanide's 4f shell in the core, it uses pslibrary's PAW files with an added f projector. That projector was set by agreement with VASP, so a repeat in VASP isn't wholly independent. "}, "run_times": ["melt and quench of 2 cells with the learned potential PET-MAD, 64 runs (164 atoms): 2,226 to 5,604 s each on 4 vCPUs (AMD EPYC, Intel Xeon).", "r²SCAN relaxation in our DFT code, 128 runs (164 atoms): 126 to 999 s each on 16 vCPUs (AMD EPYC, Intel Xeon).", "HSE06 single point in our DFT code, 4 runs (164 atoms): 630 to 1,630 s each on 16 vCPUs (AMD EPYC, Intel Xeon)."]}